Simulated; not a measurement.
{"material": "amorphous SiO₂/largely crystalline HfO₂ with an oxide layer of 75% Sn and 25% Mg", "family": "dipole layers between amorphous silica and largely crystalline hafnia", "design": {"dopant": "Sn", "codopant": "Mg", "share": 25}, "added_cations_1e14_per_cm2": {"Mg": 1.81, "Sn": 5.44}, "method": "Learned potentials made this structure. NEP89 quenched the two films, and PET-MAD relaxed them, and then, with every mass set to 25 u, melted the middle of the stack at 5000 K, held it at 3200 K for 4.5 ps, cooled it to 1400 K in 9 ps and then to 100 K, and relaxed it. r²SCAN at 500 eV (PAW, Γ point, dipole correction) then relaxed it for up to 12 steps, towards 0.12 eV/Å. Atoms tagged 0 stayed where the potentials put them, and those tagged 2 moved as one body. The undoped stacks' and crystalline oxides' values were calculated beforehand in the DFT code, with the same PAW files. A threshold shift is the vacuum step of a blank, which is the same stack with a layer of HfO₂, less this stack's.", "check_against_measurements": "This method missed its check: for six elements, differences between mean shifts were 0.32 V off, where 0.25 was allowed and predicting no change gives 0.44. That supports a large change's direction, and not its size. The other quantities are unchecked. No measured shift was compared for Sn.", "limits": "There is no silicon channel, gate metal or fixed charge, and the layer was put at the interface by hand. The potentials have no explicit long-range electrostatics. PET-MAD's energies favour large dipoles more than r²SCAN's do, so it probably exaggerates differences between layers. The slab's free faces can set its gap. The melt's height is fixed by an assumed volume for each oxide, which the added thickness mostly repeats.", "note": "This is one small glass. Its step scatters from glass to glass by 0.6 to 1.2 V, depending on the layer, so only the mean of many is a prediction. A state's shares are as the DFT code divides it among the atoms, and another division would give other shares.", "zero_of_the_shifts": "The blank only adds HfO₂ to HfO₂, which should shift nothing, yet its vacuum step lies 0.26 ± 0.05 V from that of the stack with no layer, for an unknown cause. So the zero of these shifts is unsure by about that much, and those from the blank were mostly more negative than the measured ones. This layer's mean shift is negative from the blank and positive from the stack with no layer, so the calculation doesn't show which way it moves a threshold.", "threshold_shift_of_all_cells_V": {"mean": -0.098, "standard_error": 0.077, "cells": 116, "mean_from_the_stack_with_no_layer": 0.179}, "r2SCAN": {"vacuum_step_hafnia_less_silica_eV": -0.413, "slab_gap_eV": 1.126, "highest_filled_state_shares": {"O": 0.95, "Si": 0.0, "Hf": 0.05, "Sn": 0.0, "Mg": 0.0}, "lowest_empty_state_shares": {"O": 0.49, "Si": 0.04, "Hf": 0.0, "Sn": 0.47, "Mg": 0.0}, "threshold_shift_V": -0.553, "largest_force_left_eV_per_angstrom": 0.247, "dopants": {"Mg": {"effective_coordination_number": 3.59, "oxygen_bond_angstrom": 1.985, "share_of_its_oxygens_on_Si": 0.83, "share_of_its_oxygens_on_Hf": 0.17}, "Sn": {"effective_coordination_number": 4.52, "oxygen_bond_angstrom": 1.991, "share_of_its_oxygens_on_Si": 0.5, "share_of_its_oxygens_on_Hf": 0.5}}, "Si_O_Si_bridges": 38, "oxygens_on_one_Si": 20, "O_O_bonds": 0}, "HSE06_on_that_structure": {"vacuum_step_hafnia_less_silica_eV": -0.474, "slab_gap_eV": 2.135}, "structure_from_the_learned_potentials": {"cell_angstrom": [10.5, 10.5, 29.0], "elements": "O Si Si Si O O O Si O O O O O O O Si O O Si Si O O Si O O Si O O Si O Si O Si O Si O O O Si O O O O O Si Si O O O Si O O O O Si O O Si O O O O O Si O Si O Si Si Si O O O O Hf O O O Hf Hf O Hf O Hf Hf O O Hf O O O O Hf O O O O Hf Hf O O O Hf O O Hf O O O O Hf O Hf Hf O O Hf Hf Hf O O O O O O O O O Hf O O Hf Hf Hf Hf O O O O Hf O O O O O Sn O Mg O O Sn Sn O O O O O Sn O Sn O O Mg O O Sn", "tags": "0001010110010101001110110111000101111000000100001001010101111010110001011212121111122222121211121222222211212221121212112122121111212212112221111111111111111111111111", "positions_angstrom": [[7.743, 0.365, 5.505], [9.655, 6.299, 8.124], [7.18, 1.645, 6.38], [6.902, 7.116, 13.136], [1.966, 5.513, 5.708], [2.697, 3.52, 9.698], [10.245, 7.582, 7.339], [2.684, 9.712, 10.233], [3.267, 0.762, 10.282], [6.762, 8.245, 5.311], [7.498, 1.3, 7.958], [9.79, 2.944, 9.51], [8.402, 5.485, 7.474], [8.194, 4.694, 10.821], [0.429, 5.288, 8.046], [5.585, 4.468, 13.697], [3.124, 0.401, 6.732], [3.268, 7.054, 7.47], [9.023, 8.72, 14.549], [2.642, 2.217, 10.696], [3.94, 4.591, 13.644], [9.973, 4.476, 5.754], [2.984, 3.278, 13.47], [1.454, 3.634, 13.579], [5.882, 6.712, 7.298], [8.605, 5.846, 15.216], [5.763, 8.02, 12.428], [7.065, 10.08, 10.1], [1.796, 0.036, 7.602], [5.55, 1.588, 6.181], [4.544, 6.226, 8.056], [1.339, 9.616, 11.186], [3.195, 3.532, 8.148], [7.598, 0.332, 12.413], [9.477, 3.704, 10.925], [9.446, 0.492, 10.245], [1.089, 1.877, 10.987], [1.057, 1.199, 8.496], [6.973, 10.341, 8.507], [4.412, 6.795, 5.172], [4.245, 4.676, 7.674], [9.366, 8.758, 5.32], [4.045, 2.17, 8.257], [6.189, 3.214, 12.753], [7.913, 9.271, 5.9], [8.308, 4.665, 6.076], [7.144, 5.593, 5.273], [2.264, 9.379, 8.647], [0.864, 7.38, 12.316], [2.872, 6.86, 5.892], [5.365, 10.351, 8.149], [4.739, 6.283, 9.627], [7.734, 9.245, 7.549], [3.89, 8.837, 10.811], [6.051, 6.814, 5.686], [0.18, 4.724, 11.306], [7.751, 3.126, 6.05], [7.979, 0.78, 10.915], [6.04, 0.812, 15.609], [8.718, 9.848, 15.729], [8.295, 7.16, 12.315], [1.903, 3.441, 7.136], [9.384, 6.889, 9.581], [0.908, 4.65, 6.613], [3.391, 2.669, 12.022], [1.0, 8.962, 12.669], [0.64, 10.018, 6.631], [0.274, 8.526, 6.14], [4.538, 0.976, 7.299], [0.085, 1.552, 9.753], [1.712, 7.989, 5.502], [3.532, 2.137, 14.508], [8.773, 7.21, 19.329], [2.267, 5.877, 22.007], [7.576, 4.037, 18.102], [10.24, 2.382, 21.8], [1.094, 0.832, 20.161], [2.268, 9.378, 22.01], [2.252, 4.375, 18.383], [4.913, 5.674, 19.746], [8.695, 2.35, 17.879], [5.101, 2.382, 19.737], [8.986, 4.207, 19.5], [3.734, 9.376, 23.407], [6.398, 0.633, 22.306], [7.513, 2.384, 22.008], [4.986, 5.882, 21.823], [6.398, 7.631, 22.306], [10.454, 0.601, 17.986], [5.029, 0.63, 23.78], [3.376, 6.293, 18.621], [7.844, 4.133, 23.824], [2.011, 0.326, 18.185], [3.077, 9.154, 19.166], [6.257, 5.751, 18.269], [7.511, 9.383, 22.011], [1.416, 2.568, 18.168], [3.734, 2.376, 23.408], [8.99, 2.382, 23.388], [10.283, 7.632, 23.755], [7.842, 0.634, 23.823], [10.239, 5.881, 21.8], [3.732, 5.876, 23.405], [4.985, 9.382, 21.824], [3.379, 3.913, 16.852], [4.91, 9.685, 19.664], [2.586, 7.626, 23.824], [0.334, 1.847, 15.364], [2.586, 4.127, 23.823], [5.029, 7.628, 23.781], [1.154, 0.627, 22.288], [9.311, 2.638, 12.155], [7.113, 7.556, 18.439], [1.154, 4.126, 22.286], [6.19, 0.702, 20.228], [2.585, 0.626, 23.828], [9.376, 1.138, 16.4], [8.99, 5.88, 23.388], [10.39, 2.281, 19.422], [6.292, 4.101, 20.185], [10.284, 4.128, 23.756], [5.753, 7.666, 20.086], [10.281, 0.631, 23.756], [5.029, 4.13, 23.782], [1.019, 7.4, 20.176], [4.986, 2.383, 21.825], [9.466, 7.26, 15.105], [1.442, 9.086, 17.207], [10.146, 5.875, 19.725], [3.826, 0.985, 19.188], [2.268, 2.375, 22.01], [3.609, 10.429, 14.627], [1.153, 7.628, 22.286], [8.989, 9.381, 23.388], [4.558, 2.509, 16.295], [7.512, 5.882, 22.009], [5.912, 5.658, 12.548], [9.44, 4.856, 14.25], [7.844, 7.631, 23.822], [6.398, 4.132, 22.306], [10.239, 9.381, 21.8], [5.03, 0.372, 13.205], [3.744, 3.969, 19.718], [0.959, 4.133, 20.136], [7.239, 2.117, 10.484], [10.101, 3.036, 13.947], [3.304, 0.769, 16.579], [5.533, 9.754, 11.669], [5.892, 2.774, 17.896], [10.08, 9.332, 13.46], [6.308, 3.92, 10.68], [6.681, 1.515, 13.768], [7.121, 6.078, 14.481], [0.855, 5.878, 18.028], [7.327, 7.711, 16.554], [2.186, 9.485, 13.646], [8.345, 2.1, 14.73], [6.412, 9.309, 15.906], [7.423, 8.596, 14.104], [1.918, 7.663, 18.417], [8.406, 5.133, 16.67], [4.579, 8.911, 15.369], [4.558, 7.029, 11.32], [5.811, 3.684, 15.139], [6.072, 9.38, 18.058], [9.845, 6.469, 11.434]]}, "structure_after_r2SCAN": {"cell_angstrom": [10.5, 10.5, 29.0], "elements": "O Si Si Si O O O Si O O O O O O O Si O O Si Si O O Si O O Si O O Si O Si O Si O Si O O O Si O O O O O Si Si O O O Si O O O O Si O O Si O O O O O Si O Si O Si Si Si O O O O Hf O O O Hf Hf O Hf O Hf Hf O O Hf O O O O Hf O O O O Hf Hf O O O Hf O O Hf O O O O Hf O Hf Hf O O Hf Hf Hf O O O O O O O O O Hf O O Hf Hf Hf Hf O O O O Hf O O O O O Sn O Mg O O Sn Sn O O O O O Sn O Sn O O Mg O O Sn", "tags": "0001010110010101001110110111000101111000000100001001010101111010110001011212121111122222121211121222222211212221121212112122121111212212112221111111111111111111111111", "positions_angstrom": [[7.743, 0.365, 5.505], [9.655, 6.299, 8.124], [7.18, 1.645, 6.38], [7.046, 7.543, 13.149], [1.966, 5.513, 5.708], [2.72, 3.533, 9.703], [10.245, 7.582, 7.339], [2.646, 9.743, 10.242], [3.293, 0.783, 10.392], [6.762, 8.245, 5.311], [7.498, 1.3, 7.958], [9.936, 3.101, 9.49], [8.402, 5.485, 7.474], [8.345, 4.829, 10.693], [0.429, 5.288, 8.046], [5.707, 4.709, 13.78], [3.124, 0.401, 6.732], [3.268, 7.054, 7.47], [9.064, 8.904, 14.65], [2.684, 2.277, 10.759], [4.048, 4.811, 13.718], [9.973, 4.476, 5.754], [3.074, 3.501, 13.513], [1.522, 3.827, 13.583], [5.882, 6.712, 7.298], [8.522, 5.902, 15.113], [5.729, 8.057, 12.45], [7.028, 10.218, 10.12], [1.796, 0.036, 7.602], [5.55, 1.588, 6.181], [4.544, 6.226, 8.056], [1.282, 9.691, 11.174], [3.195, 3.532, 8.148], [7.656, 0.594, 12.383], [9.687, 3.895, 10.89], [9.359, 0.725, 10.199], [1.121, 1.926, 11.006], [1.057, 1.199, 8.496], [6.973, 10.341, 8.507], [4.412, 6.795, 5.172], [4.245, 4.676, 7.674], [9.366, 8.758, 5.32], [4.045, 2.17, 8.257], [6.403, 3.372, 12.929], [7.913, 9.271, 5.9], [8.308, 4.665, 6.076], [7.144, 5.593, 5.273], [2.264, 9.379, 8.647], [0.909, 7.536, 12.433], [2.872, 6.86, 5.892], [5.365, 10.351, 8.149], [4.827, 6.186, 9.623], [7.734, 9.245, 7.549], [3.82, 8.823, 10.832], [6.051, 6.814, 5.686], [0.326, 4.972, 11.246], [7.751, 3.126, 6.05], [7.886, 0.982, 10.859], [6.163, 1.012, 15.704], [8.82, 9.949, 15.873], [8.298, 7.301, 12.208], [1.903, 3.441, 7.136], [9.427, 6.966, 9.57], [0.908, 4.65, 6.613], [3.45, 2.858, 12.04], [1.027, 9.141, 12.726], [0.64, 10.018, 6.631], [0.274, 8.526, 6.14], [4.538, 0.976, 7.299], [0.12, 1.655, 9.746], [1.712, 7.989, 5.502], [3.648, 2.373, 14.54], [9.016, 7.387, 19.114], [2.496, 6.145, 22.084], [7.709, 4.237, 18.193], [10.469, 2.65, 21.877], [1.311, 1.105, 20.211], [2.497, 9.645, 22.086], [2.452, 4.625, 18.468], [5.122, 5.924, 19.841], [8.82, 2.563, 17.88], [5.28, 2.621, 19.833], [9.21, 4.445, 19.486], [3.962, 9.644, 23.484], [6.627, 0.901, 22.382], [7.742, 2.652, 22.085], [5.214, 6.15, 21.9], [6.627, 7.899, 22.382], [10.64, 0.834, 18.036], [5.257, 0.898, 23.857], [3.603, 6.554, 18.714], [8.072, 4.401, 23.901], [2.201, 0.566, 18.294], [3.296, 9.401, 19.257], [6.454, 5.974, 18.345], [7.739, 9.65, 22.087], [1.606, 2.819, 18.224], [3.962, 2.644, 23.484], [9.219, 2.649, 23.465], [10.511, 7.899, 23.832], [8.071, 0.902, 23.9], [10.468, 6.148, 21.877], [3.961, 6.144, 23.482], [5.214, 9.65, 21.901], [3.529, 4.194, 16.884], [5.124, 9.932, 19.78], [2.814, 7.894, 23.9], [0.435, 2.036, 15.392], [2.814, 4.394, 23.9], [5.258, 7.896, 23.857], [1.382, 0.894, 22.365], [9.404, 2.876, 12.116], [7.284, 7.767, 18.423], [1.382, 4.394, 22.362], [6.392, 0.959, 20.292], [2.814, 0.894, 23.905], [9.516, 1.293, 16.505], [9.219, 6.148, 23.464], [10.601, 2.547, 19.504], [6.515, 4.328, 20.228], [10.512, 4.396, 23.833], [6.029, 7.926, 20.117], [10.51, 0.899, 23.832], [5.258, 4.398, 23.858], [1.209, 7.66, 20.237], [5.215, 2.651, 21.901], [9.323, 7.337, 15.007], [1.678, 9.332, 17.275], [10.36, 6.124, 19.798], [4.036, 1.225, 19.231], [2.497, 2.643, 22.086], [3.596, 10.7, 14.707], [1.382, 7.895, 22.362], [9.218, 9.648, 23.465], [4.682, 2.776, 16.388], [7.741, 6.15, 22.085], [5.74, 5.496, 12.112], [9.309, 4.956, 14.079], [8.072, 7.899, 23.899], [6.627, 4.4, 22.383], [10.467, 9.649, 21.877], [5.09, 0.526, 13.276], [3.953, 4.226, 19.781], [1.16, 4.39, 20.194], [7.0, 2.289, 10.395], [10.164, 3.167, 13.961], [3.43, 1.037, 16.621], [5.336, 9.853, 11.721], [6.025, 3.009, 17.955], [10.115, 9.476, 13.54], [6.598, 4.084, 11.056], [6.77, 1.607, 13.864], [6.935, 6.148, 14.192], [1.075, 6.128, 18.097], [7.146, 7.814, 16.469], [2.212, 9.752, 13.632], [8.48, 2.164, 14.722], [6.34, 9.536, 16.078], [7.488, 8.861, 14.08], [2.138, 7.91, 18.503], [8.338, 5.24, 16.547], [4.565, 9.16, 15.392], [4.575, 7.023, 11.276], [5.915, 3.922, 15.212], [6.28, 9.645, 18.124], [9.955, 6.696, 11.422]]}, "run_times": ["melt and quench of 2 cells with the learned potential PET-MAD, 64 runs (166 atoms): 2,126 to 6,181 s each on 4 vCPUs (AMD EPYC, Intel Xeon).", "r²SCAN relaxation, 127 runs (166 atoms): 137 to 1,280 s each on 16 vCPUs (AMD EPYC, Intel Xeon).", "HSE06 single point, 4 runs (166 atoms): 487 to 764 s each on 16 vCPUs (AMD EPYC, Intel Xeon)."]}